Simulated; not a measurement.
{"formula": "NaAsSe2", "space_group": "Pbca", "property": "relaxed structure and ground state", "method": {"name": "BEEF-vdW", "program": "VASP 6.6.1", "in_general": "The crystal is relaxed with density functional theory in VASP, a plane-wave PAW code, using BEEF-vdW, a nonlocal van der Waals functional that was trained on molecules, solids and surfaces, with spin. DFT starts from a learned potential's guess (PET-MAD or PET-OMat) where that lies near the starting structure, and from the starting structure too where the guess goes far. A few collinear magnetic orders are tried wherever a moment survives, and the relaxation keeps the starting symmetry unless such an order lowers it. All this is at 0 K, for perfectly ordered crystals, without zero-point energy, spin–orbit coupling or a Hubbard U. VASP gives the energies, forces and stresses, and our own optimiser moves the atoms and the cell, with the stress corrected for the finite cutoff."}, "structure": {"cell": {"a": 5.978, "b": 24.88, "c": 12.177}, "sites": [["Na", "8c", 0.2297, 0.253, 0.1264], ["Na", "8c", 0.2384, 0.4969, 0.6266], ["As", "8c", 0.2104, 0.606, 0.8542], ["As", "8c", 0.2587, 0.1444, 0.3541], ["Se", "8c", 0.1748, 0.1278, 0.1547], ["Se", "8c", 0.2313, 0.2383, 0.3746], ["Se", "8c", 0.2056, 0.1224, 0.6547], ["Se", "8c", 0.2386, 0.5121, 0.8749]], "relaxed_in": "BEEF-vdW", "starting_structure": "a measured one from the Crystallography Open Database", "before_relaxation": {"space_group": "Pbca", "cell": {"a": 5.83, "b": 24.27, "c": 11.82}, "sites": [["Na", "8c", 0.199, 0.2481, 0.1247], ["Na", "8c", 0.2401, 0.5007, 0.6266], ["As", "8c", 0.2122, 0.6122, 0.8565], ["As", "8c", 0.2252, 0.1385, 0.3559], ["Se", "8c", 0.1426, 0.1219, 0.1553], ["Se", "8c", 0.2031, 0.2331, 0.3734], ["Se", "8c", 0.2068, 0.1284, 0.6553], ["Se", "8c", 0.2405, 0.5182, 0.8761]]}}, "values": {"volume_Å3_per_atom": 28.3, "density_g_per_cm3": 3.75, "formation_energy_eV_per_atom": -0.574, "band_gap_eV": 1.23, "least_direct_gap_eV": 1.23, "magnetic_order": "none"}, "measured": ["Measured at an unlisted temperature: a = 5.830 Å, b = 24.270 Å and c = 11.820 Å (Eisenmann and Schäfer, Zeitschrift für anorganische und allgemeine Chemie 456, 87, 1979; COD 1527333). The relaxed volume is 8.3% larger. In the measured cell, the relaxed fractional coordinates put every atom within 0.25 Å of its measured place."], "notes_on_the_results": {"notes": ["Relaxed NaAsSe₂: space group Pbca, 64 atoms in the primitive cell, 28.30 Å³ per atom, 3.75 g/cm³", "Neighbours: Na1 and Na2 have 6 Se at 3.00 to 3.16 Å [NaSe₆ octahedron, angles 77 to 104°]. As1 and As2 have 3 Se at 2.35 to 2.52 Å [AsSe₃ trigonal pyramid]. Se1 and Se3 have 2 As at 2.51 to 2.52 Å (102° apart) and 2 Na at 3.12 to 3.16 Å. Se2 and Se4 have 1 As at 2.35 Å and 4 Na at 3.00 to 3.08 Å.", "Formation energy: −0.574 eV per atom, from bcc Na (space group Im-3m), grey As (space group R-3m) and trigonal Se (space group P3_121).", "Magnetism: no moments survive from a start with parallel spins.", "Band gap (BEEF-vdW): 1.23 eV, direct, at Γ."]}, "run_times": {"this_calculation": ["The learned potential PET-MAD, first guess at the structure, which DFT may not use (64 atoms): 12 s on 4 vCPUs (Intel Xeon).", "VASP, BEEF-vdW single point, 2 runs (64 atoms): 13 min (6 k-points, spin-polarised, light settings) and 15 min (12 k-points) on 32 vCPUs.", "The learned potential PET-OMat, finite-difference Hessian to precondition DFT's relaxation, 2 runs (64 atoms): 16 to 17 s each on 4 vCPUs (AMD EPYC).", "VASP, BEEF-vdW relaxation, 2 runs (64 atoms): 40 min (6 k-points, 5 steps) and 62 min (12 k-points, 7 steps) on 32 vCPUs (AMD EPYC).", "VASP, BEEF-vdW single point with band energies (64 atoms, 8 k-points, bands at 92 k-points): 1.9 h on 32 vCPUs (AMD EPYC).", "Together these used 131 vCPU-hours."]}}